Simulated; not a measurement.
{"formula": "Sr2WMoO6", "space_group": "P2_1/c", "property": "orbital make-up of the electronic states", "method": {"name": "r²SCAN+U (U = 3 eV on W and 2.7 eV on Mo), with Löwdin's projections of the states", "program": "our DFT code", "known_error": "In our tests on eleven compounds of Cr to Ni, VASP's U, which acts on other orbitals than our DFT code's, gave the d states 1 to 9 points more of the valence edge, in one made the lowest empty state another band's, and moved the d states' centre up by up to 0.4 eV and the anion's p down by up to 0.6 in the five where those were compared, while another choice of orbitals often changes a share by 10 to 60% of itself."}, "notes": ["Our DFT code projects the states on free atoms' orbitals, made orthogonal by Löwdin's method, and our own script averages over energy, so counts and shares are approximate.", "A shell's centre is the mean energy of the middle 80% of its filled states, over all its element's atoms, and its marks are the means around their 10% and 90% points. Its count includes its share of the bonds, so a formally empty shell has one too.", "What a shell has below the lowest energy that is counted, as in the 2s bands of N, O and F, is left out, so its count can be short.", "Energies are from the valence-band top, and states are counted down to −12 eV. A shell may have gaps between its marks, so its centre is a mean and needn't be a level. Weight in a distant band can pull a mark far out, and the centre too.", "The U lowers the filled states of the shell that it acts on and raises the empty ones, so these figures depend on its size.", "The shares of the highest filled and the lowest empty state are means over any states that are degenerate with them. Those within 0.3 eV can differ, since a flatter band nearby can outweigh that state.", "The rest of the states lies in shells that aren't named, such as most elements' outer s, or in no orbital, as between the atoms. Most metals' empty p shells aren't projected on, so their neighbours' counts and shares take in part of that weight.", "The empty d shell of Sr is projected on for the shares, and not for the counts.", "The d shell of Sr is wide enough to take in part of the neighbours' states, so its weight in the filled states can be too high.", "These states are calculated without spin–orbit coupling, which would split W 5d.", "The remaining notes are on the crystal's structure and ground state.", "The gap in r²SCAN+U may be too narrow, but a U on Mo or W can also open a gap in a crystal that is really a metal.", "The magnetic orders were compared without spin–orbit coupling, which is strong on W, and can change which is lowest.", "r²SCAN+U can choose the wrong magnetic order, or give one to a crystal that really has none."], "caution": "The crystal's structure or ground state is in some doubt; see the notes after the results.", "structure": {"cell": {"a": 5.724, "b": 5.74, "c": 9.771, "beta": 126}, "sites": [["Sr", "4e", 0.2574, 0.0242, 0.7499], ["W", "2a", 0, 0, 0], ["Mo", "2d", 0.5, 0, 0.5], ["O", "4e", 0.1783, 0.0083, 0.2381], ["O", "4e", 0.2489, 0.7277, 0.0332], ["O", "4e", 0.3041, 0.216, 0.0318]], "relaxed_in": "r²SCAN+U (U = 3 eV on W and 2.7 eV on Mo)", "starting_structure": "a calculated one from the Alexandria database"}, "values": {"filled_shells": {"W 5d": {"electrons_per_atom": 3.3, "centre_eV": -5.64, "lower_mark_eV": -7.4, "upper_mark_eV": -0.7}, "Mo 4d": {"electrons_per_atom": 4.1, "centre_eV": -3.95, "lower_mark_eV": -7.1, "upper_mark_eV": -1.1}, "O 2p": {"electrons_per_atom": 5.1, "centre_eV": -4.83, "lower_mark_eV": -7.0, "upper_mark_eV": -2.9}}, "shares_within_0.3_eV_of_the_valence_band_top_percent": {"W 5d": 50, "O 2p": 43, "Sr 4d": 2, "Mo 4d": 2, "the rest": 3}, "shares_within_0.3_eV_of_the_conduction_band_bottom_percent": {"W 5d": 59, "O 2p": 21, "Mo 4d": 12, "Sr 4d": 4, "the rest": 4}, "shares_of_the_highest_filled_state_percent": {"W 5d": 49, "O 2p": 45, "Mo 4d": 3, "Sr 4d": 1, "the rest": 2}, "shares_of_the_lowest_empty_state_percent": {"W 5d": 66, "O 2p": 19, "Mo 4d": 8, "Sr 4d": 5, "the rest": 3}}, "ground_state": {"method": "r²SCAN+U", "program": "our DFT code", "energy_above_hull_meV_per_atom": 0, "magnetic_order": "antiferromagnetic"}, "notes_on_the_results": {"notes": ["The remaining notes are on the crystal's structure and ground state.", "The lowest calculated mixture of competing phases rests on the fitted energy of Mo, with which that metal's compounds are usually off by 0.1 eV for each of its atoms, and seldom by over 0.3. Alloys and other metal-rich compounds of Mo are left out in r²SCAN+U, and one of them might lower the mixture.", "The electrons with a U may settle in several states, and this is the lowest that a search found in this cell."]}, "run_times": {"this_property": ["Our DFT code, r²SCAN+U single point with density of states, 2 runs (20 atoms, 100 k-points, 700-point k-mesh for the density of states, spin-polarised): 2.4 to 2.6 min each on 16 vCPUs (AMD EPYC).", "Of these, the runs added for the analysis of the shells (methods run: r²SCAN+U) used 41 vCPU-minutes.", "Of these, the runs added for the analysis of the band edges (methods run: r²SCAN+U) used 38 vCPU-minutes.", "A calculation may also rest on runs that weren't added for it."]}}